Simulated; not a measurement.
{"formula": "Ta5Tc4Os", "space_group": "P4/mmm", "property": "orbital make-up of the electronic states", "method": {"name": "r²SCAN, with Löwdin's projections of the states", "program": "our DFT code", "known_error": "In our tests on 61 crystals, our DFT code and VASP agreed within 0.05 eV on a centre and 1 point on a share nine times in ten, but another choice of orbitals often changes a share by 10 to 60% of itself, and typically moves a centre by 0.1 eV, or by 0.3 for an early metal's d and 0.7 for a metal's p."}, "notes": ["Our DFT code projects the states on free atoms' orbitals, made orthogonal by Löwdin's method, and our own script averages over energy, so counts and shares are approximate.", "A shell's centre is the mean energy of the middle 80% of its filled states, over all its element's atoms, and its marks are the means around their 10% and 90% points. Its count includes its share of the bonds, so a formally empty shell has one too.", "Energies are from the Fermi level, and states are counted down to −12 eV, or −17 for Ta 5d. A shell may have gaps between its marks, so its centre is a mean and needn't be a level. Weight in a distant band can pull a mark far out, and the centre too.", "Densities of states are of both spins, and are converged to about 5%, except beside narrow peaks and in dips. Those at the Fermi level are averaged over about 0.1 eV, so beside a steep edge they take in its tail.", "The rest of the states lies in shells that aren't named, such as most elements' outer s, or in no orbital, as between the atoms. Most metals' empty p shells aren't projected on, so their neighbours' counts and shares take in part of that weight.", "These states are calculated without spin–orbit coupling, which would split Os 5d and Ta 5d."], "values": {"filled_shells": {"Ta 5d": {"electrons_per_atom": 3.8, "centre_eV": -3.47, "lower_mark_eV": -5.5, "upper_mark_eV": -1.5}, "Tc 4d": {"electrons_per_atom": 6.2, "centre_eV": -3.09, "lower_mark_eV": -5.1, "upper_mark_eV": -1.4}, "Os 5d": {"electrons_per_atom": 6.9, "centre_eV": -3.99, "lower_mark_eV": -5.9, "upper_mark_eV": -2.0}}, "states_at_the_fermi_level_per_eV_per_atom": 0.28, "mean_states_per_eV_per_atom_in_ranges_from_the_fermi_level": {"−1.5 to 0 eV": 0.38, "−0.3 to 0 eV": 0.23, "0 to 0.3 eV": 0.36, "0 to 1.5 eV": 0.95}, "shares_at_the_fermi_level_percent": {"Ta 5d": 48, "Tc 4d": 25, "Os 5d": 11, "the rest": 16}, "states_at_the_fermi_level_per_eV_per_atom_of_its_element": {"Ta 5d": 0.27, "Tc 4d": 0.18, "Os 5d": 0.3}}, "structure": {"cell": {"a": 3.169, "c": 15.87}, "sites": [["Ta", "1a", 0, 0, 0], ["Ta", "2g", 0, 0, 0.1991], ["Ta", "2g", 0, 0, 0.3972], ["Tc", "2h", 0.5, 0.5, 0.1001], ["Tc", "2h", 0.5, 0.5, 0.3007], ["Os", "1d", 0.5, 0.5, 0.5]], "relaxed_in": "r²SCAN", "starting_structure": "a calculated one from the Open Quantum Materials Database"}, "ground_state": {"method": "r²SCAN", "program": "our DFT code", "energy_above_hull_meV_per_atom": 17, "magnetic_order": "none"}, "notes_on_the_results": {"notes": ["Within 1.5 eV of the Fermi level the density of states, per eV and atom and averaged over about 0.1 eV, is highest (1.90) at the upper end of that range. Within 1.5 eV of the Fermi level it is lowest (0.21) at −0.25 eV."]}, "run_times": {"this_property": ["Our DFT code, r²SCAN single point with density of states (10 atoms, 363 k-points, 2,205-point k-mesh for the density of states): 24 s on 16 vCPUs (Intel Xeon)."]}}